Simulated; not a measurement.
{"property": "binding energies and charge levels of a defect pair", "host": "silicon", "formula": "Si", "space_group": "Fd-3m", "defect": "Ge on a site of Si next to Ge on a site of Si", "symbol": "Ge_Si–Ge_Si", "method": "The defects' values and the gaps are calculated by DFT, and not measured. The main ones are the hybrid HSE06's, with r²SCAN's beside them where those were obtained. The program is the DFT code, a plane-wave PAW code, at 420 eV, with one mean-value k-point in each supercell. In every functional the cell is held at r²SCAN's lattice, and the host's sites and the distances between them are r²SCAN's. At each charge r²SCAN relaxed many starts in the small cell (sites, bonds made or broken, spins and random moves), and the best of those in the main cell. HSE06 then relaxed the best few at the charges that might be stable, with further starts where a carrier might settle on one atom. In the main cell the lowest states' energies add r²SCAN's change from that k-point to a 2×2×2 mesh. Charged cells have Kumagai and Oba's correction (Phys. Rev. B 89, 195205), by our own code, with the static permittivity. Band edges are the perfect crystal's in the same functional, a hybrid's from a coarse mesh plus r²SCAN's change to a fine one, and they aren't shifted to the measured gap. As a check of the size, r²SCAN's lowest structures were relaxed again in the large cell. There is no spin–orbit coupling, dispersion term or vibrational energy. Each run's spin is collinear and fixed. Open shells with no net spin were tried only on dangling bonds in a covalent crystal, or where some moments had turned over by themselves. Holes on separate anions were mostly tried only with parallel spins, so their net spin is undecided.", "known_error": "Against 60 measured levels of pairs, most of them in Si and none a deep one in an oxide, this method's HSE06 missed by 0.09 eV on average and by at most 0.42, so close levels or spins may be in the wrong order, and 14 of the 60 came out metastable or at or beyond a band's edge. Against 18 measured binding energies HSE06 missed by 0.21 eV on average and by at most 0.74, nearly always binding too strongly. Other functionals' values weren't checked against measurements. Levels in wide-gap oxides and nitrides are probably less sure, since they move with the share of exact exchange. The large cell moved about 95% of r²SCAN's levels and bindings by 0.09 eV or less, though it tends to move a layered host's further. Searching 61 defects again, with three times the random moves, found a lower state in HSE06 for 5 of them, by 0.2 to 0.5 eV, and at 7 of 183 stable charges.", "definitions": "The two parts are nearest neighbours of their kinds of site, and an interstitial lies beside its partner or on an atom beside it. A binding energy is the separate parts' energy less the pair's, so it's positive where they attract. At a fixed charge the parts share it in the cheapest way that their counted states allow, which may leave a hole (h⁺) or an electron (e⁻) to the crystal. At a given Fermi level each has its own stable charge, and electrons come and go at that level. A neutral defect is the lowest of its neutral state and its charged ones with their carriers given to the crystal, at the band's edge or self-trapped. Each charge has the lowest sites, shape and spin that were found for it, so a level may join states on unlike sites. Levels are thermodynamic. Stable charges, structures and unlabelled values are HSE06's. A level at or just beyond an edge is of a localised state, and may lie inside the real gap, above all where HSE06's is too narrow. Another functional's values are for the same charges, from its own valence band, and may lie outside its own gap. They're left out where no such state was obtained in it, or its lowest isn't counted. A state isn't counted if a carrier has over 30% of its weight spread on the far half of the atoms, so shallow, hydrogen-like levels are missing, and such a donor or acceptor shows as charged across the gap. Nor is one in which the host breaks down at an extreme charge, by joining its anions with more holes than the parts bring or by further atoms leaving their sites, though most that have a milder charge's shape do count, as do most pairs with v_O at +2. Such states weren't searched in full. A state's energy is its cell's less the perfect cell's, with its electrons exchanged at the valence band's top and no reservoir for its atoms. Its nearest atoms are in Å from its middle. An atom's moment is the spin in its share of the cell, which can be a neighbour's dangling bond's. A small v is a vacancy.", "notes_with_values_in_HSE06_unless_they_name_another_method": [], "band_gap_eV": {"HSE06": 1.14, "r2SCAN": 0.77}, "binding_energies": {"at_fixed_charge": [{"reaction": "Ge_Si(0) + Ge_Si(0) → Ge_Si–Ge_Si(0)", "binding_eV": {"HSE06": 0.0, "r2SCAN": 0.0, "r2SCAN_in_the_large_cell": 0.0}}], "by_fermi_level_in_HSE06": [{"fermi_level": "the valence band's top", "reaction": "Ge_Si(0) + Ge_Si(0) → Ge_Si–Ge_Si(0)", "binding_eV": {"HSE06": 0.0}}, {"fermi_level": "mid-gap", "reaction": "Ge_Si(0) + Ge_Si(0) → Ge_Si–Ge_Si(0)", "binding_eV": {"HSE06": 0.0}}, {"fermi_level": "the conduction band's bottom", "reaction": "Ge_Si(0) + Ge_Si(0) → Ge_Si–Ge_Si(0)", "binding_eV": {"HSE06": 0.0}}], "between_neutral_defects_in_HSE06": {"binding_eV": {"HSE06": 0.0}, "with_their_carriers_in_the_crystal": []}, "further_apart_in_r2SCAN": {"charge": 0, "about": "Some pairings beyond nearest neighbours, on the nearest pair's kinds of site, each relaxed once at its spin, with no search. A negative energy means that it's bound more strongly.", "pairings": [{"sites_apart_Å": 3.85, "energy_above_the_nearest_pair_eV": {"r2SCAN": 0.0}}, {"sites_apart_Å": 4.52, "energy_above_the_nearest_pair_eV": {"r2SCAN": 0.0}}, {"sites_apart_Å": 5.45, "energy_above_the_nearest_pair_eV": {"r2SCAN": 0.0}}]}}, "stable_charges_in_HSE06": [0], "charge_transition_levels": [], "parts_alone": {"Ge_Si": {"stable_charges_in_HSE06": [0], "charge_transition_levels": []}}, "states": [{"method": "HSE06, with r²SCAN's change to the finer mesh in its energy", "charge": 0, "stable_for_fermi_levels_eV": [0.0, 1.14], "net_spin_μB": 0, "structure": "One Ge lies on a 4-fold site of Si, with 3 Si at 2.39 Å and 1 Ge at 2.43 Å. One Ge lies on a 4-fold site of Si, with 3 Si at 2.39 Å and 1 Ge at 2.43 Å. Those two atoms are 2.43 Å apart.", "energy_eV": {"HSE06": -7319.047}, "of_which_Kumagai_Oba_correction_eV": 0, "nearest_atoms": ["Ge -0.70 0.70 0.70", "Ge 0.70 -0.70 -0.70", "Si -2.07 2.07 -0.70", "Si 2.07 -2.07 0.70", "Si 0.70 2.07 2.07", "Si -0.70 -2.07 -2.07", "Si -2.07 -0.70 2.07", "Si 2.07 0.70 -2.07"]}], "search": {"charges_tried": [-2, -1, 0, 1, 2], "r2SCAN_relaxations_in_the_small_cell": 117, "r2SCAN_relaxations_in_the_main_cell": 5, "HSE06_relaxations": 1}, "host_crystal": {"lattice": "relaxed in r²SCAN", "primitive_cell_Å": ["0.0000 2.7221 -2.7221", "-2.7221 -2.7221 0.0000", "0.0000 2.7221 2.7221"], "atoms_Å": ["Si -2.0415 0.6805 -2.0416", "Si -0.6805 2.0416 2.0416"], "static_permittivity_in_r2SCAN_xx_yy_zz": [11.7, 11.7, 11.7], "supercells": {"small": {"atoms": 64, "nearest_image_Å": 10.9}, "main": {"atoms": 216, "nearest_image_Å": 16.3, "matrix": [[-3, -6, -3], [-3, 0, 3], [-3, 0, -3]], "k_point": [0.23, -0.23, -0.25]}, "large": {"atoms": 512, "nearest_image_Å": 21.8}}}, "run_times": ["search of many r²SCAN relaxations, four at a time, in the small cell, 6 runs (64 atoms): 236 to 567 s each on 16 vCPUs (AMD EPYC).", "r²SCAN relaxation, in the main cell, 9 runs: 70 to 264 s each on 8 vCPUs (AMD EPYC, Intel Xeon).", "HSE06 band edges, in the primitive cell (2 atoms): 7 s on 32 vCPUs (AMD EPYC).", "r²SCAN band edges, in the primitive cell, 2 runs (2 atoms): 6 to 14 s each on 32 vCPUs (AMD EPYC).", "HSE06 relaxation, in the main cell, 2 runs: 7 to 8 s each on one H100.", "r²SCAN single point, in the main cell on 2×2×2 k-points, 6 runs: 87 to 123 s each on 16 vCPUs (AMD EPYC).", "r²SCAN single point, in the main cell: 60 s on 8 vCPUs (AMD EPYC).", "r²SCAN relaxation, in the large cell: 113 s on 32 vCPUs (AMD EPYC).", "r²SCAN relaxation, in the large cell: 8 s on one H100."]}